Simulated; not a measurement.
{"material": "amorphous Fe₆₁B₃₁Zr₈", "nominal_atomic_percent": {"B": 31.0, "Fe": 61.0, "Zr": 8.0}, "how_its_cells_were_made": "The learned potential PET-OMat-S 1.0 cooled 4 melts of about 100 atoms (starting temperature 2400 to 3400 K) at 66 to 93 K/ps, with its pressure corrected to DFT's, to 45% of their starting temperature, and then to 300 K in a few ps. VASP, in r²SCAN at one k-point, with collinear spin from a ferromagnetic start, then relaxed each glass's atoms and volume at 0 K. So fast a quench leaves more disorder than a real glass has, and the composition may really crystallise or unmix.", "cell": "Number 3 of 4. One cell's values scatter about the glass's.", "atoms_in_the_cell": {"B": 30, "Fe": 60, "Zr": 8}, "structure": {"method": "A learned potential's quench, relaxed in r²SCAN by VASP.", "cubic_cell_side_angstrom": 10.108, "positions_angstrom": {"B": [[10.02, 0.5, 7.3], [6.54, 3.47, 1.79], [5.87, 4.77, 6.74], [4.98, 6.63, 2.05], [2.4, 6.91, 0.57], [7.8, 2.32, 5.22], [4.95, 1.69, 9.28], [3.99, 0.38, 8.4], [9.16, 4.99, 1.33], [2.63, 3.74, 6.89], [0.51, 9.16, 6.43], [7.94, 8.13, 1.86], [8.66, 2.78, 9.35], [2.12, 4.04, 1.39], [5.89, 8.03, 9.37], [8.88, 5.03, 6.22], [1.66, 8.19, 7.59], [0.1, 3.19, 8.6], [6.48, 0.92, 9.48], [2.89, 5.26, 0.18], [4.0, 0.09, 1.84], [8.15, 3.64, 0.93], [9.97, 5.56, 4.83], [0.63, 1.08, 1.16], [0.91, 2.18, 4.77], [4.59, 8.04, 6.09], [3.37, 1.35, 2.96], [2.22, 8.47, 3.69], [3.6, 5.34, 4.33], [7.61, 8.06, 8.72]], "Fe": [[0.5, 4.65, 2.92], [4.36, 3.98, 5.66], [1.31, 6.61, 8.85], [7.41, 9.29, 0.17], [6.25, 8.48, 5.02], [1.16, 7.6, 2.08], [9.4, 0.95, 5.45], [1.64, 0.28, 4.79], [7.07, 0.42, 5.38], [9.79, 1.06, 3.06], [7.92, 6.64, 5.43], [5.5, 4.96, 3.28], [4.82, 9.7, 10.05], [4.33, 0.09, 6.26], [3.46, 3.55, 3.11], [1.53, 2.4, 2.85], [6.15, 9.49, 7.81], [1.85, 10.06, 2.44], [4.72, 4.33, 1.14], [1.85, 4.17, 4.99], [0.17, 3.11, 0.82], [3.02, 5.76, 2.32], [8.73, 6.59, 7.89], [7.96, 4.65, 3.03], [2.49, 8.44, 5.71], [6.62, 3.03, 9.82], [5.77, 1.36, 1.33], [6.1, 6.95, 7.56], [8.76, 2.75, 7.13], [0.91, 5.57, 0.8], [1.67, 6.51, 4.25], [6.85, 6.99, 3.25], [9.34, 4.85, 9.36], [5.76, 8.64, 1.92], [8.37, 1.34, 0.78], [9.86, 8.83, 8.47], [9.63, 9.38, 1.37], [5.46, 6.15, 5.4], [7.88, 2.32, 3.08], [9.33, 7.33, 0.14], [3.92, 8.37, 8.1], [9.52, 3.48, 4.86], [3.43, 8.19, 1.9], [1.08, 2.32, 6.86], [0.33, 1.28, 9.17], [7.44, 4.58, 7.92], [0.56, 4.73, 7.1], [4.15, 7.33, 3.97], [2.02, 0.16, 7.47], [3.1, 2.02, 5.32], [4.08, 9.71, 3.96], [8.19, 0.67, 8.35], [8.28, 8.82, 6.65], [7.5, 10.05, 2.86], [0.3, 7.03, 6.33], [3.37, 2.15, 7.82], [4.33, 6.89, 10.08], [7.17, 4.27, 5.26], [1.89, 3.92, 9.01], [9.21, 6.65, 2.53]], "Zr": [[9.69, 8.59, 4.17], [6.02, 2.19, 7.09], [5.53, 2.1, 4.01], [6.95, 6.03, 0.49], [3.04, 6.18, 6.72], [2.03, 9.17, 9.96], [4.59, 4.4, 8.67], [2.96, 1.92, 0.5]]}}, "density": {"method": "The volume that VASP's r²SCAN gave after the learned potential's quench.", "known_error": "Against 31 measured amorphous metals it was 3% high on average, and its root-mean-square error in a change was 9%.", "g_per_cm3": 7.08}}